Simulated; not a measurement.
{"title": "The residual resistivity of CoAl (CsCl type) with C between the sites, 2.8 for each 100 of all its sites", "composition, at.%": {"Co": 48.6, "Al": 48.6, "C": 2.8}, "the perfect crystal": "CoAl (CsCl type), Pm-3m (221)", "series": ["The residual resistivity of CoAl (CsCl type) with C between the sites", "The residual resistivity of CoAl (CsCl type) with defects, about 3 for each 100 of all the crystal's sites", "The residual resistivity of conductors with C between the sites, about 3 for each 100 of all the crystal's sites"], "method": "The Kubo–Greenwood formula, summed by our own script on the levels and velocities of plane-wave PAW DFT in VASP 6.6.1, in PBEsol, r²SCAN and LDA, all on structures that PBEsol relaxed at 520 eV on 2×2×2 k-points. Each method has one self-consistent run on each cell, on 8 other inequivalent k-points, at 400 eV, with a Gaussian smearing of 0.1 eV and the PBE PAW datasets C, Al and Co. The moments are collinear and began parallel, but were free to turn over, and no other magnetic order was tried. Each spin's resistivity is fitted alone, and the two are combined in parallel, as if no spin flipped. PBEsol comes first, since r²SCAN tends to overestimate metals' moments. Since weak moments are easily lost, each run's charge first settled without spin, and moments of 0.8 μB on each Co then had 20 steps of plain mixing, before Pulay's. The atoms' relaxation lacked that care, and may have had smaller moments or none. The perfect crystal was run without spin, though r²SCAN gives it moments in some of our other runs. A periodic cell conducts perfectly by itself, so each one's conductivity, as a mean over directions, was summed with an added scattering rate η of 0.1 to 0.5 eV (a Lorentzian's half width), and fitted to 1/(ρ + aη) + cη. The result is the cells' mean ρ, and the extrapolation is our own. The atoms are at rest, so it leaves out phonons, as well as grain boundaries, surfaces, spin–orbit coupling and localisation beyond the cell.", "structures found by": "Three supercells of different shapes each had 106 Co and 106 Al sites. In each, 6 C atoms were put at random, but at least 2.45 Å apart, on images of one place. That place is the lowest that the learned potential PET-MAD found for a lone one, by relaxing it from 4 holes and points between neighbours. Each cell was shaken and relaxed on PET-MAD, and PBEsol then relaxed its atoms and its cell. The disorder is frozen in, and wasn't annealed. We didn't calculate whether the crystal would hold so much, or would hold it in this form, so a real film may instead have other defects, clusters or a second phase.", "our tests": "We compared about 680 of our results with about 3 defects for each 100 sites, in PBEsol, with the dilute limit by another method and program, which they needn't match exactly. In hosts with ample carriers, about 530 defects with no spin gave a median of 0.99 times that limit, with four fifths between 0.78 and 1.22 times, and all between 0.3 and 2.5. Another 70 weak scatterers, whose limit is under 5 µΩ·cm, gave 0.8 to 2.3 times, and 34 that were run with spin 0.2 to 1.9. In semimetals and other hosts with few carriers, 46 gave 0.1 to 3.3 times. That leaves out the cases that we call unresolved and ten whose guests lay in another place, and no larger amount was compared. The functionals share these errors, so their spread is no bound on them.", "lab check": "This method narrowly passed its lab check on crystals. r²SCAN (or PBEsol, for three with moments) was off by a factor of 1.32 on average, where our limit for passing is 1.35, against the measured residual resistivities of 21 crystals with 2 to 26% of vacancies or solutes. It gave 0.6 to 1.3 times the measured value, but 3.5 times for one nitride whose perfect crystal is unstable. It put in the right order all ten pairs that differ only in amount, and whose measured values differ by over 20%. None had interstitials or exchanged atoms, and none was of NiAl, TiN, Ru, Mo, Rh or Ir.", "doubts": ["Its moments began parallel, and its electrons' spins never flip. Unaligned moments or spin–orbit coupling could raise the value. r²SCAN tends to overestimate metals' moments.", "Some of these results are doubtful; see the notes after them."], "results": {"PBEsol": {"the residual resistivity, in µΩ·cm": 87.0, "the same from each cell alone, µΩ·cm": [71.6, 85.9, 103], "the same from η of 0.2 to 0.6 eV, µΩ·cm": 99.7, "the same for each spin alone, along the starting moments and against them, as a mean over the cells with spin, µΩ·cm": [170, 170], "the same for the perfect crystal, which should give zero, µΩ·cm": 3.5, "states at the Fermi level, per eV and atom": 0.49, "the perfect crystal's states there": 0.36, "mean and largest size of an atom's moment, μB": [0.08, 0.69], "each cell's net moment and the sum of its atoms' moments' sizes, μB": [[17.7, 17.8], [19.6, 19.7], [16.4, 16.9]]}, "r²SCAN": {"the residual resistivity, in µΩ·cm": 74.5, "the same from each cell alone, µΩ·cm": [51.6, 71.7, 100], "the same from η of 0.2 to 0.6 eV, µΩ·cm": 87.2, "the same for each spin alone, along the starting moments and against them, as a mean over the cells with spin, µΩ·cm": [160, 150], "the same for the perfect crystal, which should give zero, µΩ·cm": 3.5, "states at the Fermi level, per eV and atom": 0.29, "mean and largest size of an atom's moment, μB": [0.22, 1.11], "each cell's net moment and the sum of its atoms' moments' sizes, μB": [[33.8, 46.7], [36.2, 45.0], [32.4, 48.9]]}, "LDA": {"the residual resistivity, in µΩ·cm": 99.2, "the same from each cell alone, µΩ·cm": [88.2, 101, 108], "the same from η of 0.2 to 0.6 eV, µΩ·cm": 106, "the same for each spin alone, along the starting moments and against them, as a mean over the cells with spin, µΩ·cm": [200, 200], "the same for the perfect crystal, which should give zero, µΩ·cm": 3.2, "states at the Fermi level, per eV and atom": 0.61, "the perfect crystal's states there": 0.37, "mean and largest size of an atom's moment, μB": [0.03, 0.42], "each cell's net moment and the sum of its atoms' moments' sizes, μB": [[6.8, 6.9], [9.2, 9.2], [6.6, 6.7]]}}, "the methods' range, as % of their mean": 28, "the resistivity over the number of defects for each 100 of all the sites, µΩ·cm": {"PBEsol": 31, "r²SCAN": 26, "LDA": 35}, "the relaxed cells, in PBEsol": {"density, g/cm³": 6.21, "the perfect crystal's density, g/cm³": 6.36, "swelling over the perfect crystal with as many sites, % by volume (unsure by 0.5 points or more)": 3.1, "a guest's mean number of host atoms within 1.25 times its distance from the second nearest": {"Al": 4.0, "Co": 2.0}, "the largest principal strain of any cell against the perfect crystal, at equal volumes, % (unsure by up to 2 points)": 0.8, "rms move of the atoms from their sites, Å": 0.09, "shortest and typical distance from an atom of the first element to the nearest of the second, Å": {"C–C": [3.46, 4.41], "C–Al": [2.03, 2.07], "C–Co": [1.7, 1.7], "Al–Al": [2.71, 2.79], "Al–Co": [2.33, 2.42], "Co–Co": [2.6, 2.81]}}, "the first cell": {"vectors, Å": [[0.001, -11.47, 5.672], [2.85, -5.733, -11.34], [14.237, 2.864, 2.833]], "atoms, Å": [["C", 12.82, -2.91, 2.87], ["C", 2.85, -10.02, -2.83], ["C", 7.15, 0.01, 0.0], ["C", 2.83, -15.78, -5.69], ["C", 11.34, -10.07, 5.65], ["C", 5.73, -4.31, -8.43], ["Al", 4.27, -10.04, -7.07], ["Al", 4.28, -15.77, -4.24], ["Al", 4.31, -12.82, -4.27], ["Al", 4.28, -12.9, -1.34], ["Al", 4.34, -10.01, -4.29], ["Al", 4.34, -10.02, -1.36], ["Al", 4.27, -10.03, 1.42], ["Al", 4.22, -10.01, 4.24], ["Al", 4.24, -7.23, -7.06], ["Al", 4.33, -7.11, -4.29], ["Al", 4.33, -7.11, -1.39], ["Al", 4.3, -7.16, 1.42], ["Al", 4.29, -7.15, 4.26], ["Al", 4.2, -4.31, -7.04], ["Al", 4.3, -4.3, -4.28], ["Al", 4.3, -4.31, -1.43], ["Al", 4.3, -4.32, 1.42], ["Al", 7.14, -10.04, -7.07], ["Al", 4.28, -12.9, 1.42], ["Al", 4.23, -1.48, -1.46], ["Al", 4.26, -1.54, 1.42], ["Al", 7.12, -15.72, -4.29], ["Al", 7.16, -12.83, -4.27], ["Al", 7.17, -12.83, -1.38], ["Al", 7.13, -10.01, -4.23], ["Al", 7.13, -10.01, -1.41], ["Al", 7.12, -10.04, 1.43], ["Al", 7.12, -9.97, 4.21], ["Al", 7.17, -7.22, -7.05], ["Al", 7.13, -7.16, -4.25], ["Al", 7.13, -7.17, -1.41], ["Al", 7.11, -7.17, 1.42], ["Al", 7.11, -7.16, 4.27], ["Al", 9.96, -12.88, -4.25], ["Al", 7.22, -4.29, -7.02], ["Al", 7.12, -4.31, -4.26], ["Al", 7.12, -4.31, -1.42], ["Al", 7.11, -4.31, 1.4], ["Al", 9.95, -10.03, -7.08], ["Al", 7.13, -12.89, 1.43], ["Al", 7.12, -1.49, -1.47], ["Al", 7.1, -1.5, 1.45], ["Al", 9.95, -7.16, -7.09], ["Al", 9.96, -15.69, -4.2], ["Al", 9.97, -12.89, -1.41], ["Al", 9.97, -10.02, -4.24], ["Al", 9.97, -10.02, -1.41], ["Al", 9.98, -10.03, 1.41], ["Al", 9.95, -9.97, 4.12], ["Al", 9.97, -7.16, -4.24], ["Al", 9.96, -7.17, -1.41], ["Al", 9.96, -7.16, 1.41], ["Al", 9.92, -7.1, 4.22], ["Al", 12.78, -12.84, -4.21], ["Al", 9.96, -4.3, -7.1], ["Al", 9.96, -4.31, -4.26], ["Al", 9.96, -4.33, -1.43], ["Al", 9.9, -4.35, 1.38], ["Al", 9.88, -4.33, 4.29], ["Al", 9.98, -1.44, -4.26], ["Al", 9.99, -1.54, -1.49], ["Al", 9.93, -1.51, 1.43], ["Al", 12.74, -7.14, -7.05], ["Al", 9.94, 1.49, 1.52], ["Al", 12.81, -12.9, -1.42], ["Al", 12.79, -10.01, -4.24], ["Al", 12.79, -10.02, -1.41], ["Al", 12.8, -10.04, 1.42], ["Al", 12.86, -10.05, 4.2], ["Al", 12.79, -7.17, -4.24], ["Al", 12.81, -7.16, -1.4], ["Al", 12.82, -7.15, 1.42], ["Al", 12.85, -7.11, 4.22], ["Al", 12.77, -7.08, 7.04], ["Al", 12.81, -4.3, -7.09], ["Al", 12.8, -4.31, -4.27], ["Al", 12.81, -4.32, -1.43], ["Al", 12.81, -4.37, 1.36], ["Al", 12.81, -4.36, 4.32], ["Al", 15.63, -9.95, -4.28], ["Al", 12.8, -1.45, -4.27], ["Al", 12.85, -1.53, -1.47], ["Al", 12.86, -1.48, 1.39], ["Al", 12.79, -1.4, 4.31], ["Al", 12.83, 1.33, 1.43], ["Al", 15.62, -4.38, -7.08], ["Al", 15.61, -12.9, -1.35], ["Al", 15.58, -10.03, -1.41], ["Al", 15.61, -10.1, 1.46], ["Al", 1.41, -12.91, 1.42], ["Al", 15.65, -7.17, -4.25], ["Al", 15.59, -7.17, -1.46], ["Al", 1.37, -10.04, -1.36], ["Al", 1.43, -10.03, 1.42], ["Al", 1.49, -10.03, 4.2], ["Al", 15.66, -4.32, -4.27], ["Al", 15.64, -4.26, -1.46], ["Al", 1.47, -7.14, -1.42], ["Al", 1.49, -7.18, 1.44], ["Al", 4.31, -12.83, -7.11], ["Al", 15.66, -1.45, -4.28], ["Al", 1.43, -4.32, -4.28], ["Al", 1.5, -4.29, -1.47], ["Al", 1.49, -4.3, 1.46], ["Al", 1.45, -1.5, -1.47], ["Al", 4.28, -7.3, -9.92], ["Co", 0.03, -5.71, 2.82], ["Co", 14.26, 2.58, 2.84], ["Co", 2.85, -14.07, -5.68], ["Co", 2.84, -14.32, -2.83], ["Co", 2.84, -11.44, -5.65], ["Co", 2.82, -11.72, -2.79], ["Co", 2.84, -11.49, 0.01], ["Co", 2.85, -11.48, 2.82], ["Co", 2.84, -8.63, -8.49], ["Co", 2.84, -8.59, -5.65], ["Co", 2.9, -8.32, -2.86], ["Co", 2.88, -8.58, -0.01], ["Co", 2.87, -8.59, 2.83], ["Co", 2.85, -5.8, -8.52], ["Co", 2.85, -5.74, -5.68], ["Co", 2.89, -5.7, -2.86], ["Co", 2.91, -5.72, 0.0], ["Co", 2.89, -5.73, 2.85], ["Co", 2.84, -2.88, -5.66], ["Co", 2.87, -2.88, -2.88], ["Co", 2.87, -2.91, -0.02], ["Co", 2.81, -0.07, 0.0], ["Co", 5.69, -14.27, -5.67], ["Co", 5.72, -14.07, -2.82], ["Co", 5.72, -11.43, -5.67], ["Co", 5.71, -11.43, -2.82], ["Co", 5.71, -11.45, 0.02], ["Co", 5.68, -11.47, 2.85], ["Co", 5.72, -8.66, -8.47], ["Co", 5.72, -8.6, -5.66], ["Co", 5.71, -8.56, -2.83], ["Co", 5.71, -8.6, 0.02], ["Co", 5.69, -8.6, 2.84], ["Co", 5.68, -8.58, 5.67], ["Co", 5.69, -6.02, -8.49], ["Co", 5.72, -5.75, -5.7], ["Co", 5.72, -5.72, -2.84], ["Co", 5.72, -5.74, 0.01], ["Co", 5.71, -5.74, 2.84], ["Co", 5.72, -2.84, -5.67], ["Co", 5.7, -2.88, -2.85], ["Co", 5.69, -2.89, -0.02], ["Co", 5.7, -2.9, 2.84], ["Co", 5.44, -0.02, -0.01], ["Co", 8.53, -14.28, -2.83], ["Co", 8.56, -11.43, -5.66], ["Co", 8.56, -11.44, -2.83], ["Co", 8.56, -11.45, 0.01], ["Co", 8.57, -11.48, 2.83], ["Co", 8.56, -8.6, -5.65], ["Co", 8.55, -8.59, -2.83], ["Co", 8.54, -8.6, 0.01], ["Co", 8.54, -8.57, 2.82], ["Co", 8.57, -8.55, 5.67], ["Co", 8.51, -5.76, -8.52], ["Co", 8.56, -5.74, -5.66], ["Co", 8.54, -5.74, -2.84], ["Co", 8.52, -5.76, -0.01], ["Co", 8.51, -5.74, 2.83], ["Co", 8.56, -2.85, -5.66], ["Co", 8.54, -2.89, -2.86], ["Co", 8.54, -2.9, -0.02], ["Co", 8.49, -2.89, 2.84], ["Co", 8.84, 0.0, -0.04], ["Co", 11.38, -14.3, -2.82], ["Co", 11.36, -11.44, -5.65], ["Co", 11.37, -11.45, -2.82], ["Co", 11.38, -11.46, -0.01], ["Co", 11.4, -11.51, 2.83], ["Co", 11.36, -8.59, -5.65], ["Co", 11.38, -8.59, -2.82], ["Co", 11.38, -8.59, 0.0], ["Co", 11.41, -8.56, 2.82], ["Co", 11.36, -8.35, 5.65], ["Co", 11.39, -5.73, -8.52], ["Co", 11.37, -5.73, -5.66], ["Co", 11.39, -5.74, -2.83], ["Co", 11.37, -5.75, -0.01], ["Co", 11.36, -5.72, 2.83], ["Co", 11.35, -5.69, 5.67], ["Co", 11.38, -2.87, -5.69], ["Co", 11.4, -2.91, -2.88], ["Co", 11.37, -2.94, -0.01], ["Co", 11.11, -2.91, 2.88], ["Co", 11.43, -0.3, -0.03], ["Co", 11.36, -0.07, 2.84], ["Co", 14.27, -14.32, -2.83], ["Co", 14.22, -11.42, -2.83], ["Co", 14.2, -11.48, 0.01], ["Co", 14.23, -11.52, 2.82], ["Co", 14.18, -8.59, -5.67], ["Co", 14.21, -8.59, -2.83], ["Co", 14.22, -8.61, 0.02], ["Co", 14.23, -8.61, 2.83], ["Co", 14.23, -8.61, 5.67], ["Co", 14.21, -5.75, -5.65], ["Co", 14.22, -5.73, -2.84], ["Co", 14.26, -5.71, -0.01], ["Co", 14.28, -5.7, 2.82], ["Co", 14.27, -5.68, 5.67], ["Co", 14.22, -2.89, -5.67], ["Co", 14.24, -2.89, -2.88], ["Co", 14.28, -2.89, -0.02], ["Co", 14.52, -2.85, 2.84], ["Co", 14.24, -0.06, -0.04], ["Co", 14.27, -0.08, 2.83]]}, "notes_on_the_results": {"doubts": ["In r²SCAN the cells differ so much that the value is over 15% unsure."]}, "run_times": ["relaxations with the learned potential PET-MAD, and not DFT, 5 runs (55 to 218 atoms): 20 to 36 s each on 4 vCPUs (AMD EPYC, Intel Xeon).", "PBEsol test for moments, in VASP, 4 runs (212 to 218 atoms): 1,683 to 3,440 s each on 32 vCPUs (AMD EPYC, Intel Xeon).", "PBEsol relaxation, in VASP, 7 runs (212 to 218 atoms): 335 to 19,881 s each on 32 vCPUs (AMD EPYC).", "r²SCAN single point with optical matrix elements, in VASP, 6 runs (212 to 218 atoms): 1,456 to 23,240 s each on 32 vCPUs (AMD EPYC, Intel Xeon).", "PBEsol single point with optical matrix elements, in VASP, 6 runs (212 to 218 atoms): 1,378 to 6,545 s each on 32 vCPUs (AMD EPYC, Intel Xeon).", "LDA single point with optical matrix elements, in VASP, 6 runs (212 to 218 atoms): 1,866 to 22,187 s each on 32 vCPUs (AMD EPYC, Intel Xeon)."]}